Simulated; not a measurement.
{"formula": "BaSb", "space_group": "P-6m2", "property": "electronic permittivity and Born charges", "method": {"name": "HSE06 perturbation theory, with the ions held, on the structure from r²SCAN+rVV10", "program": "dft", "known_error": "In our tests of HSE06 on 19 crystals without moments, the electronic permittivity was typically 2% from the measured one, and at worst 35% too low."}, "notes": ["The indices and the reflectance, at normal incidence, hold well below the gap and above the vibrations, and the polarisability is by Clausius and Mossotti's relation. A single permittivity is a mean over directions, and the single index and the reflectance follow from the mean electronic permittivity. The principal indices are listed lowest first, and the birefringence is their spread.", "Tensors have x along a and y in the plane of a and b, and a Born tensor is that of the atom at its site's listed position, with a row for each direction of the field. An element's sites are numbered in the structure's order.", "The structure's stability wasn't tested in HSE06.", "The values leave out spin–orbit coupling.", "The remaining notes are on the crystal's structure and ground state.", "With spin–orbit coupling a gap in r²SCAN+rVV10 is usually too narrow, so it needn't be nearer the real one than the gap without."], "caution": "Some of these results are doubtful; see the notes after them.", "structure": {"cell": {"a": 5.434, "c": 6.685}, "sites": [["Ba", "1a", 0, 0, 0], ["Ba", "1d", "1/3", "2/3", 0.5], ["Sb", "2i", "2/3", "1/3", 0.2238]], "relaxed_in": "r²SCAN+rVV10", "starting_structure": "a calculated one from the Alexandria database"}, "values": {"electronic_permittivity": 9.72, "refractive_index": 3.12, "principal_refractive_indices": [2.521, 2.521, 4.057], "birefringence": 1.536, "reflectance_below_the_gap": 0.265, "electronic_polarisability_Å3_per_formula_unit": 15.2, "electronic_permittivity_tensor": [[6.35, 0, 0], [0, 6.35, 0], [0, 0, 16.5]], "born_charges_e": [{"site": "Ba1", "mean": 1.81, "tensor": [[2.11, 0, 0], [0, 2.11, 0], [0, 0, 1.21]]}, {"site": "Ba2", "mean": 2.48, "tensor": [[2.23, 0, 0], [0, 2.23, 0], [0, 0, 2.96]]}, {"site": "Sb", "mean": -2.14, "tensor": [[-2.17, 0, 0], [0, -2.17, 0], [0, 0, -2.08]]}]}, "ground_state": {"method": "r²SCAN+rVV10", "program": "dft", "energy_above_hull_meV_per_atom": 24, "magnetic_order": "none"}, "notes_on_the_results": {"notes": ["The DFT code puts the error of ε∞ from its k-points at 0.46, or 4.7% of its mean, which is within the 5% that we allow.", "Where the gap without exact exchange is narrow or closed, as it is here, HSE06's electronic permittivity can be far off.", "The remaining notes are on the crystal's structure and ground state.", "Another structure of this formula, one from OQMD in space group P-62m, lies 22 meV per atom below the crystal.", "In r²SCAN+rVV10, a gap as narrow as this crystal's is often half the real one, or less."]}, "run_times": {"this_property": ["HSE06 single point (4 atoms, 4×4×4 k-mesh): 6 s on 16 vCPUs (AMD EPYC).", "HSE06 DFPT permittivity and Born charges with their ground state (4 atoms, 4×4×4 k-mesh, 8×8×8 non-uniform k-mesh for the field's response in a reduced basis, 3×3×3 k-mesh for the exact exchange in that response): 10 min on 16 vCPUs (AMD EPYC).", "Together these used 2.8 vCPU-hours."]}}